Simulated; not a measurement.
{"subject": "GaP with Si on 6.25% of the Ga sites (1.5×10²¹ cm⁻³)", "series": ["Dopants on 6.25% of the Ga sites of GaP (1.5×10²¹ cm⁻³)", "Si on Ga in GaP"], "host": {"name": "GaP", "space_group": "F-43m", "conventional_vectors_ang": {"a": [5.452, 0.0, 0.0], "b": [0.0, 5.452, 0.0], "c": [0.0, 0.0, 5.452]}, "about": "Its lattice was relaxed beforehand in our DFT code, with r²SCAN.", "conduction_edge_at": "0.86 of the way from Γ to X", "valence_edge_at": "Γ"}, "cell": {"about": "One neutral dopant in a periodic cell with the undoped lattice, so the dopants form an ordered array, all of them substitutional, with no pairs, clusters or compensating defects. It doesn't show whether so much can be dissolved, or how much of it would be active in a real sample. In particular, one neutral dopant can't form a negative DX centre by taking another's electron.", "formula": "Ga15P16Si", "nearest_dopants_apart_ang": 9.4, "vectors_ang": [[-5.452, 5.452, 5.452], [5.452, -5.452, 5.452], [5.452, 5.452, -5.452]]}, "structure": {"method": "r²SCAN in VASP 6.6.1 (our patched build), on a k-mesh of 3×3×3, through Γ, with our own optimiser. PBEsol first relaxed 6 starts with no symmetry in a cell of 64 atoms: the dopant on its site, with its neighbours moved out or in, with a bond broken in either of two ways, and shaken. r²SCAN then relaxed the lowest few there, each with the symmetry that it nearly had, and the best once more with no symmetry and a bond stretched. The lowest, and up to three others that might be lower at this concentration, were then relaxed in this cell. A form with less symmetry is taken only if it's lower by about 0.03 eV. In r²SCAN, a dopant whose valence differs from the replaced atom's began with a moment, and unless one is given lost it, or was lower without it. A hybrid's own relaxation, which wasn't run, might trap a carrier that this leaves free.", "site": "Ga site, beside 4 P", "point_group": "-43m", "keeps_the_site's_symmetry": true, "dopant's_move_ang": 0.0, "bonds_ang": ["P 2.283", "P 2.283", "P 2.283", "P 2.283"], "the_replaced_atom's_bonds_ang": ["P 2.361", "P 2.361", "P 2.361", "P 2.361"], "atoms_near_the_dopant_ang": ["Si 0.000 0.000 0.000", "P -1.318 -1.318 1.318", "P -1.318 1.318 -1.318", "P 1.318 1.318 1.318", "P 1.318 -1.318 -1.318", "Ga 0.023 -2.720 2.720", "Ga 0.023 2.720 -2.720", "Ga -2.720 0.023 2.720", "Ga 2.720 2.720 -0.023", "Ga 2.720 -0.023 2.720", "Ga -2.720 2.720 0.023", "Ga -0.023 2.720 2.720", "Ga -0.023 -2.720 -2.720", "Ga 2.720 0.023 -2.720", "Ga 2.720 -2.720 0.023", "Ga -2.720 -0.023 -2.720", "Ga -2.720 -2.720 -0.023"]}, "lattice_strain": {"method": "r²SCAN in VASP 6.6.1 (our patched build): the doped cell's stress, less the undoped cell's and corrected for the plane waves' cutoff and the forces left on its atoms, over the host's stiffness. This is the strain that would free the cell, to first order, averaged over the dopant's orientations. It includes the free carriers' own effect. The bands below are at the undoped lattice, and the gap's further change is the undoped host's under this strain, in r²SCAN.", "known_error": "Against measured lattices, for 17 dopants in Si, Ge, diamond, GaAs, GaSb and two oxides, the median error in the strain over the dopants' density was 0.25 Å³, or 9%, with every sign right, which passed our check. In those oxides, Nb's in SrTiO₃ was 1% too large, and Sn's in In₂O₃ 37% too small. It has no layered host. ", "mean_linear_strain_percent": -0.241, "linear_strain_over_the_dopants'_density_ang3": -1.56, "gap's_further_change_eV": -0.012}, "bands": {"method": "Each method is a self-consistent run in VASP 6.6.1 (our patched build) on the structure above, with a Gaussian smearing of 0.08 eV and no spin–orbit coupling. Our own script unfolds its orbitals by projecting them on the host's Bloch states. A doped cell's band edge is where most of the weight of the host's edge state has gone, so the dopant's own states may lie in the gap beyond it. Where the dopant splits degenerate states, an edge or valley is the mean of those that fold onto one k-point of the cell. Changes are from the same cell with no dopant, and an edge's own shift is against the mean potential at the cores of the host's atoms beyond the dopant's neighbours. A share on an atom is that of the weight within all the atoms' spheres. Carriers count as free where over half of their orbital (or 35%, if that gives a whole number of them) lies on the host's few states nearest the edge, or nearly all on its nearest dozen, and the edge itself holds some. Two filled orbitals that share one such state evenly count as one. The plane waves reach 430 eV, with the PAW files Ga_d_GW, P_GW and Si_GW. The undoped host's Fermi surface for that many carriers comes from fine k-meshes of its primitive cell, in the same method, at 0 K, and gives the rigid bands' values. The unfolded band's shift and slope at 4 pairs of k-points then give the values with the dopant, and those with the same carriers in a uniform background in its place. Those points lie away from the array's Bragg planes, on HSE06's surface for the nearest of 0.5, 1, 2 or 3 carriers in the cell. An ordered array also slows an orbital just by mixing in the host's states that it folds nearby, as a random alloy wouldn't. So the slope is divided by that which the same mixture of up to 14 of the nearest would have in the rigid bands. The Fermi level and the edges keep the array's repulsion between those states, except among nearly level ones, whose mean is taken. The optical mass is ne²/ε₀ωp², with ωp unscreened, so a measured plasma edge lies lower by about √ε∞. It has no enhancement by phonons. None of these functionals has the carriers' dynamical screening, which narrows a real doped crystal's gap, and only the hybrid has part of their exchange.", "known_error": "The masses missed our check against measured plasma energies: for 10 pairs of host and dopant, HSE06's median error was 32%, and the meta-GGAs' 19 to 34%. In HSE06, Mo in In₂O₃ got no mass, and counts as a miss. P in Ge was within 1%, Sn in In₂O₃ about 10% too light, C in GaAs 45% too heavy, and Nb in SrTiO₃ 65% too light. Two labs' masses for Al in ZnO themselves differ by a factor of 1.8. The rise of the absorption edge, or of the Fermi level over the valence edge, missed our check: for 10 donors in oxides and GaN, HSE06's was always above the measured one, by a median of 0.24 eV, or 82%, and the meta-GGAs' by 0.23 to 0.29 eV. It had the right order in 39 of the 41 pairs of one lab's samples that differ by over 0.05 eV. The gap's narrowing by carriers missed our check: for Si in β-Ga₂O₃ and Zn in GaAs, HSE06 gave only about 12% of that inferred from measurements, and the meta-GGAs about 5%. In our tests on F in ZnO and Al in Si, a cutoff of 620 eV with finer grids moved the meta-GGAs' change of gap, Fermi level and mass by at most 1%. For Al in 54 atoms of Si, a finer k-mesh moved HSE06's by 3%, 1% and under 1%. The array's shape matters. For 147 dopants in two shapes of cell, scaled to one concentration, r²SCAN's change of gap differed by a median of 0.012 eV (28% of it), and for one in ten by over 0.04 eV, or more than its own size. Between two shapes of cell, for 120 donors and acceptors in r²SCAN, the dopant's effect on the Fermi level differed by a median of 0.006 eV (2% of its depth), and for one in ten by over 0.04 eV (9%). Its effect on the mass differed by under 4% of the mass for nine in ten. ", "HSE06, a screened hybrid": {"k_mesh": "2×2×2, shifted off Γ", "spin": "It was run without spin.", "outcome": "Each dopant gives 1 free electron to the host's conduction band, or 1.5×10²¹ cm⁻³.", "undoped_gap_eV": 2.263, "gap_change_eV": -0.083, "conduction_edge": {"shift_eV": -0.191, "weight_kept_percent": 95, "on_the_dopant_percent": 5.8}, "valence_edge": {"shift_eV": -0.108, "weight_kept_percent": 97, "on_the_dopant_percent": 0.7}, "next_valleys": [{"band": "conduction", "at": "L", "from_the_edge_when_undoped_eV": 0.238, "change_eV": -0.025}, {"band": "conduction", "at": "Γ", "from_the_edge_when_undoped_eV": 0.505, "change_eV": 0.102}], "free_electrons": {"with_the_dopant": {"fermi_level_above_the_conduction_edge_eV": 0.322, "fermi_level_above_the_valence_edge_eV": 2.502, "optical_mass_in_electron_masses": 0.41, "unscreened_plasma_energy_eV": 2.28}, "undoped_in_a_uniform_background": {"gap_change_eV": -0.061, "fermi_level_above_the_conduction_edge_eV": 0.354, "optical_mass_in_electron_masses": 0.403, "unscreened_plasma_energy_eV": 2.3}, "undoped_with_rigid_bands": {"fermi_level_above_the_conduction_edge_eV": 0.336, "optical_mass_in_electron_masses": 0.409, "unscreened_plasma_energy_eV": 2.28, "states_at_the_fermi_level_per_eV_cm3": 8.9e+21}}, "band_at_the_fermi_surface": {"slope_over_the_undoped_band's": 1.0, "at_each_pair_of_k_points": [0.98, 1.0, 1.0, 1.0], "with_only_the_seven_nearest_put_down_to_the_array": 0.99, "with_the_array's_own_slowing": 0.96, "weight_kept_percent": 89, "on_the_dopant_percent": 6.8, "mostly_in_its_shell": "s", "on_the_replaced_atom_when_undoped_percent": 3.8}}, "r²SCAN, a meta-GGA": {"k_mesh": "6×6×6, shifted off Γ", "spin": "It was run without spin.", "outcome": "Each dopant gives 1 free electron to the host's conduction band, or 1.5×10²¹ cm⁻³.", "undoped_gap_eV": 1.848, "gap_change_eV": -0.045, "conduction_edge": {"shift_eV": -0.156, "weight_kept_percent": 95, "on_the_dopant_percent": 5.6}, "valence_edge": {"shift_eV": -0.111, "weight_kept_percent": 97, "on_the_dopant_percent": 0.7}, "next_valleys": [{"band": "conduction", "at": "L", "from_the_edge_when_undoped_eV": 0.186, "change_eV": -0.042}, {"band": "conduction", "at": "Γ", "from_the_edge_when_undoped_eV": 0.485, "change_eV": 0.069}], "free_electrons": {"with_the_dopant": {"fermi_level_above_the_conduction_edge_eV": 0.288, "fermi_level_above_the_valence_edge_eV": 2.091, "optical_mass_in_electron_masses": 0.405, "unscreened_plasma_energy_eV": 2.29}, "undoped_in_a_uniform_background": {"gap_change_eV": -0.019, "fermi_level_above_the_conduction_edge_eV": 0.313, "optical_mass_in_electron_masses": 0.399, "unscreened_plasma_energy_eV": 2.31}, "undoped_with_rigid_bands": {"fermi_level_above_the_conduction_edge_eV": 0.309, "optical_mass_in_electron_masses": 0.4, "unscreened_plasma_energy_eV": 2.31, "states_at_the_fermi_level_per_eV_cm3": 9.7e+21}, "rigid_bands'_change_with_spin_orbit_coupling": {"fermi_level's_depth_eV": 0.0, "optical_mass_percent": 0}}, "band_at_the_fermi_surface": {"slope_over_the_undoped_band's": 0.99, "at_each_pair_of_k_points": [0.98, 0.98, 0.99, 0.99], "with_only_the_seven_nearest_put_down_to_the_array": 0.98, "with_the_array's_own_slowing": 0.95, "weight_kept_percent": 90, "on_the_dopant_percent": 6.4, "mostly_in_its_shell": "s", "on_the_replaced_atom_when_undoped_percent": 3.8}}, "TASK, a meta-GGA made for band gaps": {"k_mesh": "6×6×6, shifted off Γ", "spin": "It was run without spin.", "outcome": "Each dopant gives 1 free electron to the host's conduction band, or 1.5×10²¹ cm⁻³.", "undoped_gap_eV": 2.369, "gap_change_eV": -0.085, "conduction_edge": {"shift_eV": -0.205, "weight_kept_percent": 96, "on_the_dopant_percent": 5.4}, "valence_edge": {"shift_eV": -0.121, "weight_kept_percent": 97, "on_the_dopant_percent": 0.7}, "next_valleys": [{"band": "conduction", "at": "L", "from_the_edge_when_undoped_eV": 0.239, "change_eV": -0.059}, {"band": "conduction", "at": "Γ", "from_the_edge_when_undoped_eV": 0.808, "change_eV": 0.043}], "free_electrons": {"with_the_dopant": {"fermi_level_above_the_conduction_edge_eV": 0.297, "fermi_level_above_the_valence_edge_eV": 2.582, "optical_mass_in_electron_masses": 0.399, "unscreened_plasma_energy_eV": 2.31}, "undoped_in_a_uniform_background": {"gap_change_eV": -0.051, "fermi_level_above_the_conduction_edge_eV": 0.33, "optical_mass_in_electron_masses": 0.393, "unscreened_plasma_energy_eV": 2.33}, "undoped_with_rigid_bands": {"fermi_level_above_the_conduction_edge_eV": 0.314, "optical_mass_in_electron_masses": 0.396, "unscreened_plasma_energy_eV": 2.32, "states_at_the_fermi_level_per_eV_cm3": 9.7e+21}}, "band_at_the_fermi_surface": {"slope_over_the_undoped_band's": 0.99, "at_each_pair_of_k_points": [0.99, 0.98, 1.0, 1.0], "with_only_the_seven_nearest_put_down_to_the_array": 0.99, "with_the_array's_own_slowing": 0.94, "weight_kept_percent": 88, "on_the_dopant_percent": 6.3, "mostly_in_its_shell": "p", "on_the_replaced_atom_when_undoped_percent": 3.7}}, "LAK, a meta-GGA made for gaps and bonding": {"k_mesh": "6×6×6, shifted off Γ", "spin": "It was run without spin.", "outcome": "Each dopant gives 1 free electron to the host's conduction band, or 1.5×10²¹ cm⁻³.", "undoped_gap_eV": 2.241, "gap_change_eV": -0.047, "conduction_edge": {"shift_eV": -0.159, "weight_kept_percent": 95, "on_the_dopant_percent": 6.1}, "valence_edge": {"shift_eV": -0.111, "weight_kept_percent": 97, "on_the_dopant_percent": 0.7}, "next_valleys": [{"band": "conduction", "at": "L", "from_the_edge_when_undoped_eV": 0.234, "change_eV": -0.07}, {"band": "conduction", "at": "Γ", "from_the_edge_when_undoped_eV": 0.657, "change_eV": 0.043}], "free_electrons": {"with_the_dopant": {"fermi_level_above_the_conduction_edge_eV": 0.276, "fermi_level_above_the_valence_edge_eV": 2.469, "optical_mass_in_electron_masses": 0.437, "unscreened_plasma_energy_eV": 2.21}, "undoped_in_a_uniform_background": {"gap_change_eV": -0.001, "fermi_level_above_the_conduction_edge_eV": 0.306, "optical_mass_in_electron_masses": 0.429, "unscreened_plasma_energy_eV": 2.23}, "undoped_with_rigid_bands": {"fermi_level_above_the_conduction_edge_eV": 0.308, "optical_mass_in_electron_masses": 0.429, "unscreened_plasma_energy_eV": 2.23, "states_at_the_fermi_level_per_eV_cm3": 9.9e+21}}, "band_at_the_fermi_surface": {"slope_over_the_undoped_band's": 0.98, "at_each_pair_of_k_points": [0.97, 0.98, 0.99, 0.99], "with_only_the_seven_nearest_put_down_to_the_array": 0.98, "with_the_array's_own_slowing": 0.94, "weight_kept_percent": 88, "on_the_dopant_percent": 7.1, "mostly_in_its_shell": "s", "on_the_replaced_atom_when_undoped_percent": 3.8}}, "agreement": "The methods agree on the number of free carriers. At the undoped lattice the gap narrows in HSE06, r²SCAN, TASK and LAK. Against the rigid bands', the optical mass changes by no more than 8% in HSE06, r²SCAN, TASK and LAK."}, "run_times": ["PBEsol relaxation of a doped cell in VASP, 6 runs (64 atoms): 247 to 332 s each on 8 vCPUs (AMD EPYC).", "r²SCAN relaxation of a doped cell in VASP, 2 runs (64 atoms): 911 to 4,744 s each on 32 vCPUs (AMD EPYC, Intel Xeon).", "r²SCAN relaxation of a doped cell in VASP (32 atoms): 528 s on 8 vCPUs (AMD EPYC).", "r²SCAN bands of the doped cell in VASP (32 atoms): 580 s on 16 vCPUs (Intel Xeon).", "r²SCAN stress of the doped cell in VASP (32 atoms): 649 s on 16 vCPUs (AMD EPYC).", "r²SCAN stress of the undoped cell in VASP (32 atoms): 496 s on 16 vCPUs (AMD EPYC).", "r²SCAN bands of the undoped cell in VASP (32 atoms): 999 s on 16 vCPUs (Intel Xeon).", "r²SCAN bands of the undoped cell with carriers in a uniform background in VASP (32 atoms): 832 s on 16 vCPUs (Intel Xeon).", "TASK bands of the doped cell in VASP (32 atoms): 598 s on 16 vCPUs (AMD EPYC).", "TASK bands of the undoped cell in VASP (32 atoms): 582 s on 16 vCPUs (Intel Xeon).", "TASK bands of the undoped cell with carriers in a uniform background in VASP (32 atoms): 576 s on 16 vCPUs (Intel Xeon).", "LAK bands of the doped cell in VASP (32 atoms): 570 s on 16 vCPUs (AMD EPYC).", "LAK bands of the undoped cell in VASP (32 atoms): 615 s on 16 vCPUs (AMD EPYC).", "LAK bands of the undoped cell with carriers in a uniform background in VASP (32 atoms): 729 s on 16 vCPUs (AMD EPYC).", "HSE06 bands of the doped cell in VASP (32 atoms): 1,412 s on 32 vCPUs (Intel Xeon).", "HSE06 bands of the undoped cell in VASP (32 atoms): 2,128 s on 32 vCPUs (Intel Xeon).", "HSE06 bands of the undoped cell with carriers in a uniform background in VASP (32 atoms): 1,823 s on 32 vCPUs (Intel Xeon)."]}